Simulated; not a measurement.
{"formula": "TiMn2Ga4", "space_group": "I4/mmm", "property": "relaxed structure and formation energy", "method": {"name": "r²SCAN", "program": "dft", "known_error": "On magnetic metals in our tests, it missed measured formation enthalpies by 0.08 eV per atom and volumes by 2% on average. Its competing phases and elements may have used any of our builds. Put on one zero, their energies agreed within 0.13 meV per atom in nine of ten, but about one magnetic run in fifty ended in another state."}, "notes": ["A learned potential took the relaxation's first steps, and DFT finished it. No distortion of lower symmetry was looked for, except any that an order of spins or orbitals brings, so the crystal may be unstable against one.", "The hull is built from a list of measured and predicted phases of these elements, in the same method. Most of those were relaxed by a learned potential and then loosely by DFT, which in a few left the potential's cell as it was.", "In our tests the cohesive energies of 22 transition metals missed by 0.4 eV per atom on average, and a compound carries its elements' errors in proportion.", "The states at the Fermi level are averaged over about 0.1 eV.", "The formation energy is relative to ω-Ti (lower in r²SCAN than its usual form), antiferromagnetic δ-Mn (lower in r²SCAN than its usual form) and α-Ga.", "Our list of phases has no other structure of this formula, so none was compared.", "r²SCAN can give a metal moments that are too large, or that the real one lacks, and can choose the wrong order."], "structure": {"cell": {"a": 6.323, "c": 5.147}, "sites": [["Ti", "2a", 0, 0, 0], ["Mn", "4d", 0, 0.5, 0.25], ["Ga", "8h", 0.2993, 0.2993, 0]], "relaxed_in": "r²SCAN", "before_relaxation": {"source": "a calculated one from the Alexandria database", "space_group": "I4/mmm", "cell": {"a": 6.304, "c": 5.136}, "sites": [["Ti", "2a", 0, 0, 0], ["Mn", "4d", 0, 0.5, 0.25], ["Ga", "8h", 0.2968, 0.2968, 0]]}}, "values": {"formation_energy_eV_per_atom": -0.268, "energy_above_hull_meV_per_atom": 74, "cohesive_energy_eV_per_atom": 3.48, "band_gap_eV": 0.0, "states_at_fermi_level_per_eV_per_atom": 0.44, "unenhanced_sommerfeld_coefficient_mJ_per_K2_per_mol_of_atoms": 1.03, "density_g_per_cm3": 7.05, "volume_Å3_per_atom": 14.7, "magnetic_order": "ferrimagnetic", "kind_of_order_is_decided_in_this_method": true, "net_moment_μB_per_formula_unit": 4.94, "dimensions_of_bonding": 3, "is_polar": false, "nearest_neighbours_Å": {"Ga–Ga": 2.54, "Mn–Mn": 2.57, "Ti–Ga": 2.68}, "neighbours": {"Ti": "12 Ga (4 at 2.68 and 8 at 3.14 Å)", "Mn": "2 Mn at 2.57 Å and 8 Ga at 2.62 Å", "Ga": "4 Ga (2 at 2.54 and 2 at 2.72 Å), 4 Mn at 2.62 Å and 3 Ti (1 at 2.68 and 2 at 3.14 Å)"}, "shortest_distances_of_other_pairs_Å": {"Ti–Mn": 3.41}, "lowest_mixture_of_other_formulas": [{"formula": "MnGa", "space_group": "P4/mmm", "share_of_atoms": 0.571, "formation_energy_eV_per_atom": -0.236, "structure_is_from": "the Materials Project"}, {"formula": "TiGa2", "space_group": "I4_1/amd", "share_of_atoms": 0.429, "formation_energy_eV_per_atom": -0.483, "structure_is_from": "the Materials Project"}], "energy_above_that_mixture_meV_per_atom": 74}, "run_times": {"relaxation_and_ground_state": ["The learned potential PET-OMat, first guess at the structure, which DFT may not use (7 atoms): 12 s on 4 vCPUs (AMD EPYC).", "r²SCAN single point, 2 runs (7 atoms, spin-polarised): 27 s (96 k-points) and 93 s (7×7×7 k-mesh, light settings) on 4 vCPUs.", "r²SCAN relaxation, 4 runs (spin-polarised): from 9 s (7 atoms, 360 k-points, 6 steps) to 66 s (28 atoms, 147 k-points, 5 steps) on 16 vCPUs, summing to 1.8 min.", "r²SCAN single point, 11 runs (spin-polarised): from 9 s (7 atoms, 7×7×7 k-mesh, light settings) to 28 s (7 atoms, 1,280 k-points) on 4 vCPUs (AMD EPYC), summing to 3.1 min.", "r²SCAN single point, 7 runs (spin-polarised): from 10 s (14 atoms, 180 k-points, light settings) to 4.0 min (28 atoms, 320 k-points) on 16 vCPUs (AMD EPYC), summing to 5.6 min.", "r²SCAN single point with band energies (7 atoms, 1,280 k-points, bands at 216 k-points, spin-polarised): 15 s on 16 vCPUs (AMD EPYC).", "Together these used 2.4 vCPU-hours."]}}